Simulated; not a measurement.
{"formula": "Ba5Bi5O13", "space_group": "C2", "property": "spin–orbit splittings at the band edges", "method": {"name": "r²SCAN with spin–orbit coupling", "program": "dft", "known_error": "In our tests on 11 semiconductors with no atom heavier than tellurium, r²SCAN's split-off energies were typically 5% under the measured ones (in Carrier and Wei, arXiv:cond-mat/0403409), while its gaps are usually too narrow, and its spin splittings have had only one test against measurement (Sakano et al., arXiv:1205.3005)."}, "notes": ["The bands, and so the gap, were made self-consistent with spin–orbit coupling, with no atom moved.", "The ground state's gap with the coupling is from another run, whose band edges were sought in another way.", "Coordinates of k are in the reciprocal axes of the conventional cell."], "caution": "Some of these results are doubtful; see the notes after them.", "structure": {"cell": {"a": 11.173, "b": 5.968, "c": 25.743, "beta": 101.4}, "sites": [["Ba", "4c", 0.0409, 0.0575, 0.1513], ["Ba", "4c", 0.0745, 0.4607, 0.649], ["Ba", "4c", 0.148, 0.9033, 0.4594], ["Ba", "4c", 0.1572, 0.6026, 0.954], ["Ba", "4c", 0.2214, 0.5, 0.2501], ["Bi", "2a", 0, 0.1009, 0], ["Bi", "2b", 0, 0.4258, 0.5], ["Bi", "4c", 0.0746, 0.9826, 0.3012], ["Bi", "4c", 0.1177, 0.5221, 0.8006], ["Bi", "4c", 0.1906, 0.5795, 0.1029], ["Bi", "4c", 0.2265, 0.9309, 0.6059], ["O", "4c", -0.0001, 0.7844, 0.2344], ["O", "4c", 0.0137, 0.2747, 0.2442], ["O", "4c", 0.0883, 1.0002, 0.6683], ["O", "4c", 0.0295, 0.5971, 0.1326], ["O", "4c", 0.1224, 0.8679, 0.0427], ["O", "4c", 0.0773, 0.7048, 0.551], ["O", "4c", 0.1483, 0.2106, 0.5679], ["O", "4c", 0.1074, 0.1165, 0.9423], ["O", "4c", 0.1608, 0.4023, 0.4544], ["O", "4c", 0.1262, 0.3662, 0.039], ["O", "4c", 0.2483, 0.7941, 0.8442], ["O", "4c", 0.1339, 0.6541, 0.3439], ["O", "4c", 0.2302, 0.5102, 0.7432]], "relaxed_in": "r²SCAN", "starting_structure": "a calculated one from the Materials Project"}, "values": {"r²SCAN_gap_without_the_coupling_eV": 0.64, "r²SCAN_gap_with_the_coupling_eV": 0.56, "valence_top_at": "near k = (0.13, 0, −0.44)", "conduction_bottom_at": "near k = (0.17, 0, 0.42)", "valence_spin_splitting_meV": 93, "valence_spin_splitting_coefficient_α_eV_Å": 0.84, "conduction_spin_splitting_meV": 110, "conduction_spin_splitting_coefficient_α_eV_Å": 1.0}, "ground_state": {"method": "r²SCAN", "program": "dft", "energy_above_hull_meV_per_atom": 57, "magnetic_order": "none"}, "notes_on_the_results": {"notes": ["r²SCAN's gap with the coupling, 0.56 eV, is well under HSE06's with spin–orbit coupling, 0.97, which can make the spin splittings many times too large.", "Without the coupling, neither edge is a threefold level that lies clear of the other bands, so no split-off energy is given.", "Spins at the valence edge: the band's two branches lie 93 meV apart. The edge lies 0.076 Å⁻¹ from the zone-boundary point k = (0, 0, 0.5), where time reversal makes them meet, and 38 meV higher than the band there. Near that point they part by 2αk, with a linear coefficient α of 0.84 eV Å along [2 0 1], 0.41 along [3 0 −1], and 0.13 at right angles to both. The spins mix Rashba's pattern with a radial one. Their component along any one axis makes up at most 79% of their squared length, with each direction of k weighted by its splitting squared. Rashba's pattern makes up 48% of the spins' squared length, with the same weights.", "Spins at the conduction edge: the band's two branches lie 114 meV apart. The edge lies 0.094 Å⁻¹ from the zone-boundary point k = (0, 0, 0.5), where time reversal makes them meet, and 30 meV lower than the band there. Near that point they part by 2αk, with a linear coefficient α of 1.03 eV Å roughly along [2 0 1], 0.43 along [0 1 0], and 0.15 at right angles to both. The edge's offset is partly in a direction with less splitting, and parts the levels only as 0.057 Å⁻¹ would at the largest α. The spins mix Rashba's pattern with a radial one. Their component along any one axis makes up at most 84% of their squared length, with each direction of k weighted by its splitting squared. Rashba's pattern makes up 16% of the spins' squared length, with the same weights.", "The remaining notes are on the crystal's structure and ground state.", "The crystal's relaxation moved far from the starting structure.", "The ground state's band edges weren't searched for again with spin–orbit coupling, so its gap with that may be too wide.", "At its size, the gap in r²SCAN is typically 20 to 40% too narrow, by our tests, and can be under half the real one."]}, "run_times": {"this_property": ["r²SCAN+SOC single point with band energies (46 atoms, 25 k-points, with a search for the band edges over many further k-points): 6.8 min on 16 vCPUs (AMD EPYC)."]}}